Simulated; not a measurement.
{"formula": "Ni5Pt4", "space_group": "I4/mmm", "property": "band gap", "method": {"name": "HSE06, without phonons or spin–orbit coupling", "program": "dft", "known_error": "In our tests HSE06 closed several narrow gaps, of up to 0.3 eV, and an optical one of 0.75 eV. A zero can also be false where the real crystal has a lower symmetry."}, "notes": ["The remaining notes are on the crystal's structure and ground state.", "r²SCAN can give a metal moments that are too large, or that the real one lacks, and can choose the wrong order."], "values": {"band_gap_eV": 0.0}, "structure": {"cell": {"a": 7.957, "c": 3.681}, "sites": [["Ni", "2a", 0, 0, 0], ["Ni", "8i", 0.342, 0, 0], ["Pt", "8h", 0.3337, 0.3337, 0]], "relaxed_in": "r²SCAN", "starting_structure": "a calculated one from the Alexandria database"}, "ground_state": {"method": "r²SCAN", "program": "dft", "energy_above_hull_meV_per_atom": 57, "band_gap_eV": 0.0, "band_gap_with_spin_orbit_eV": 0.0, "magnetic_order": "ferromagnetic"}, "notes_on_the_results": {"notes": ["Neither spin has a gap at the Fermi level in HSE06.", "The remaining notes are on the crystal's structure and ground state.", "Another structure of this formula, one from Alexandria in space group I4/mmm too but with its atoms arranged differently, lies 33 meV per atom below the crystal."]}, "run_times": {"this_property": ["HSE06 single point with band energies (9 atoms, 192 k-points, bands at 8 k-points, spin-polarised): 77 s on 16 vCPUs (AMD EPYC).", "HSE06 single point (9 atoms, 192 k-points, spin-polarised): 57 s on 16 vCPUs (AMD EPYC).", "Together these used 36 vCPU-minutes."]}}